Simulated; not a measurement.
{"formula": "Y3Se2S2", "space_group": "C2/m", "property": "Bader charges", "method": {"name": "r²SCAN+rVV10, with Bader's analysis of the density", "program": "our DFT code", "known_error": "In our tests on over 100 crystals, our DFT code's and VASP's mean charges of an element differed by 0.01 e in the median, and by about 0.3 e at most, in perchlorates, where our DFT code's match a calculation with all the electrons."}, "notes": ["A Bader charge is not an oxidation state: in a salt it's usually smaller, and in an alloy it also counts how the atoms share the space.", "Our own script averages the atoms' charges, and gives any maximum of the density on a bond between two like atoms of a non-metal or metalloid to those atoms.", "Electrons between the atoms, as in an electride, count as an atom's unless the density has a maximum there."], "structure": {"cell": {"a": 13.358, "b": 4.021, "c": 6.905, "beta": 103.58}, "sites": [["Y", "2a", 0, 0, 0], ["Y", "4i", 0.2444, 0, 0.7376], ["Se", "4i", 0.3803, 0, 0.1368], ["S", "4i", 0.1367, 0, 0.3571]], "relaxed_in": "r²SCAN+rVV10", "starting_structure": "a calculated one from the Alexandria database"}, "values": {"mean_charges_e": {"Y": 1.9, "Se": -1.44, "S": -1.41}, "mean_basin_volumes_Å3": {"Y": 15.1, "Se": 34.8, "S": 32.5}}, "ground_state": {"method": "r²SCAN+rVV10", "program": "our DFT code", "energy_above_hull_meV_per_atom": 14, "magnetic_order": "none"}, "notes_on_the_results": {"notes": ["The remaining notes are on the crystal's structure and ground state.", "Another structure of this formula, one from Alexandria in space group C2/m too but with its atoms arranged differently, lies 12 meV per atom below the crystal."]}, "run_times": {"this_property": ["Our DFT code, r²SCAN+rVV10 single point with Bader charges (7 atoms, 540 k-points): 12 s on 16 vCPUs (AMD EPYC)."]}}